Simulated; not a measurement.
{"formula": "Hf2TiNi2", "space_group": "P4/mbm", "property": "electric field gradients and quadrupole couplings", "method": {"name": "r²SCAN", "program": "our DFT code", "known_error": "In our tests on 74 crystals, 83 quadrupole couplings of various elements lay typically 10% from the measured ones, and within 25% four times in five, though small ones can be far off."}, "notes": ["The gradients are for atoms at rest. Vzz is the tensor's principal value of largest size. A coupling is the size of eQVzz/h, for the isotope's tabulated quadrupole moment Q (Stone, IAEA, INDC(NDS)-0833, 2021).", "Spin–orbit coupling is left out, which can move the gradients at and beside Hf. In our tests it moved some heavy elements' by next to nothing, and Bi's in Bi₂Se₃ by over half.", "The gradient at Ni is less sure than the known error says. In our repeats of gradients over 0.3 × 10²¹ V/m² that passed our other checks, our DFT code's and VASP's sizes differed by over a quarter at 17 of 48 sites of Ni and 12 of 44 of Ir, against 4% of all others."], "caution": "Some of these results are doubtful; see the notes after them.", "structure": {"cell": {"a": 7.148, "c": 3.191}, "sites": [["Hf", "4g", 0.1695, 0.6695, 0], ["Ti", "2b", 0, 0, 0.5], ["Ni", "4h", 0.3734, 0.8734, 0.5]], "relaxed_in": "r²SCAN", "starting_structure": "a calculated one from the Alexandria database"}, "values": {"sites": {"Hf": {"Vzz_1e21_V_per_m2": 6.8, "asymmetry": 0.46, "isotope": "177Hf", "quadrupole_coupling_size_MHz": 554, "highest_NQR_line_MHz": 116}, "Ti": {"Vzz_1e21_V_per_m2": 2.77, "asymmetry": 0.0, "Vzz_axis": "along c", "isotope": "49Ti", "quadrupole_coupling_size_MHz": 16.6, "highest_NQR_line_MHz": 3.55}, "Ni": {"Vzz_1e21_V_per_m2": 6.26, "asymmetry": 0.12, "isotope": "61Ni", "quadrupole_coupling_size_MHz": 24.5, "highest_NQR_line_MHz": 12.3}}}, "ground_state": {"method": "r²SCAN", "program": "our DFT code", "energy_above_hull_meV_per_atom": 73, "magnetic_order": "none"}, "notes_on_the_results": {"notes": ["At Hf and Ni, a coarser mesh of k-points may change the gradient by up to a quarter, or by 0.04 × 10²¹ V/m² where it is small."]}, "run_times": {"this_property": ["Our DFT code, r²SCAN single point with electric field gradients (10 atoms, 2,304 k-points): 22 s on 16 vCPUs (AMD EPYC).", "Our DFT code, r²SCAN single point with electric field gradients (10 atoms, 1,176 k-points): 67 s on 4 vCPUs (Intel Xeon).", "Together these used 10 vCPU-minutes."]}}